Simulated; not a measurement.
{"formula": "MoIrSi", "space_group": "Pnma", "property": "plasma frequency and Fermi velocity", "method": {"name": "r²SCAN", "program": "The DFT code and BoltzTraP2 26.3.1", "known_error": "In our tests on 28 metals, its plasma frequencies missed the measured ones by 13% in the median and were mostly too high, most of all in the magnets Fe and FeSn, at 1.7 and 2.6 times the measured."}, "notes": ["BoltzTraP2 interpolated the bands from 2450 irreducible k-points. The sums over the Fermi surface are at 300 K, without spin–orbit coupling. The plasma frequency is Drude's, unscreened. All electrons are taken to have one mean free path λ, which isn't calculated. Correlations that make electrons heavier are left out.", "These are the figures of the magnetic order that is given, and can change much with that order.", "The remaining notes are on the crystal's structure and ground state.", "r²SCAN can give a metal moments that are too large, or that the real one lacks, and can choose the wrong order."], "values": {"plasma_frequency_eV": 1.55, "rms_fermi_velocity_1e5_m_per_s": 2.3, "resistivity_times_mean_free_path_1e-16_ohm_m2": 52.4, "lowest_plasma_frequency_eV": 1.39, "highest_plasma_frequency_eV": 1.75, "resistivity_times_mean_free_path_along_best_axis_1e-16_ohm_m2": 38.1, "resistivity_times_mean_free_path_along_worst_axis_1e-16_ohm_m2": 66.5}, "structure": {"cell": {"a": 6.226, "b": 3.848, "c": 7.099}, "sites": [["Mo", "4c", 0.0267, 0.25, 0.1699], ["Ir", "4c", 0.1455, 0.25, 0.5636], ["Si", "4c", 0.262, 0.25, 0.8785]], "relaxed_in": "r²SCAN", "starting_structure": "a calculated one from the Open Quantum Materials Database"}, "ground_state": {"method": "r²SCAN", "program": "dft", "energy_above_hull_meV_per_atom": 0, "magnetic_order": "antiferromagnetic"}, "notes_on_the_results": {"notes": ["The plasma frequency is 1.75 eV along b, 1.47 along c and 1.39 along a, with a root mean square of 1.55. On their own k-mesh, these sums have 0.24 states per eV and atom at the Fermi level.", "The resistivity times λ is 38.1 × 10⁻¹⁶ Ω m² along b, 62.7 along a and 66.5 along c, with a harmonic mean of 52.4."]}, "run_times": {"this_property": ["r²SCAN single point with band energies, 11 runs (12 atoms, 540 k-points, spin-polarised): from 26 s (bands at 130 k-points) to 56 s (bands at 612 k-points) on 16 vCPUs (AMD EPYC), summing to 7.7 min.", "BoltzTraP2, band interpolation and Boltzmann transport, 4 runs (12 atoms, 10 bands): from 4 s (130 irreducible k-points) to 40 s (2,450 irreducible k-points) on 4 vCPUs (AMD EPYC), summing to 56 s.", "Together these used 2.1 vCPU-hours."]}}